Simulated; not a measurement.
{"formula": "LaAgSbF", "space_group": "P4/nmm", "property": "electric field gradients and quadrupole couplings", "method": {"name": "r²SCAN", "program": "dft", "known_error": "In our tests on 74 crystals, 83 quadrupole couplings of various elements lay typically 10% from the measured ones, and within 25% four times in five, though small ones can be far off."}, "notes": ["The gradients are for atoms at rest. Vzz is the tensor's principal value of largest size. A coupling is the size of eQVzz/h, for the isotope's tabulated quadrupole moment Q (Stone, IAEA, INDC(NDS)-0833, 2021).", "Spin–orbit coupling is left out, which can move the gradients at and beside Sb. In our tests it moved some heavy elements' by next to nothing, and Bi's in Bi₂Se₃ by over half.", "The remaining notes are on the crystal's structure and ground state.", "r²SCAN puts Cu's and Ag's filled d levels too high, so such a compound's gap is typically 0.6 to 1.1 eV too narrow, and can close."], "values": {"sites": {"La": {"Vzz_1e21_V_per_m2": 8.81, "asymmetry": 0.0, "isotope": "139La", "quadrupole_coupling_size_MHz": 43.9, "highest_NQR_line_MHz": 9.4}, "Ag": {"Vzz_1e21_V_per_m2": -1.19, "asymmetry": 0.0}, "Sb": {"Vzz_1e21_V_per_m2": 10.7, "asymmetry": 0.0, "Vzz_axis": "along c", "isotope": "121Sb", "quadrupole_coupling_size_MHz": 141, "highest_NQR_line_MHz": 42.2}, "F": {"Vzz_1e21_V_per_m2": -0.47, "asymmetry": 0.0}}}, "structure": {"origin_choice": 2, "cell": {"a": 4.298, "c": 9.291}, "sites": [["La", "2c", 0.25, 0.25, 0.3374], ["Ag", "2a", 0.75, 0.25, 0], ["Sb", "2c", 0.25, 0.25, 0.797], ["F", "2b", 0.75, 0.25, 0.5]], "relaxed_in": "r²SCAN", "starting_structure": "a calculated one from the Alexandria database"}, "ground_state": {"method": "r²SCAN", "program": "dft", "energy_above_hull_meV_per_atom": 54, "magnetic_order": "none"}, "notes_on_the_results": {"notes": ["By Löwdin's projections, Sb's p orbital along the axis of Vzz holds 1.34 electrons, and the two across it 1.36 each on average. These counts move charge from anions to cations, so they compare only between sites with like neighbours, and to about 0.03 electron. In our tests an imbalance of under 0.2 electron followed the gradient poorly."]}, "run_times": {"this_property": ["r²SCAN single point with electric field gradients (8 atoms, 2,352 k-points): 15 s on 16 vCPUs (Intel Xeon).", "r²SCAN single point with electric field gradients (8 atoms, 1,152 k-points): 41 s on 4 vCPUs (Intel Xeon).", "r²SCAN single point (8 atoms, 512 k-points): 39 s on 4 vCPUs (Intel Xeon).", "Together these used 9.3 vCPU-minutes."]}}